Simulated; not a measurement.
{"formula": "Mg4AgSn", "space_group": "C2/c", "property": "plasma frequency and Fermi velocity", "method": {"name": "r²SCAN", "program": "The DFT code and BoltzTraP2 26.3.1", "known_error": "In our tests on 28 metals, its plasma frequencies missed the measured ones by 13% in the median and were mostly too high, most of all in the magnets Fe and FeSn, at 1.7 and 2.6 times the measured."}, "notes": ["BoltzTraP2 interpolated the bands from 5113 irreducible k-points. The sums over the Fermi surface are at 300 K, without spin–orbit coupling. The plasma frequency is Drude's, unscreened. All electrons are taken to have one mean free path λ, which isn't calculated. Correlations that make electrons heavier are left out."], "structure": {"cell": {"a": 8.093, "b": 12.541, "c": 5.56, "beta": 109.87}, "sites": [["Mg", "8f", 0.1066, 0.1813, 0.0576], ["Mg", "8f", 0.2045, 0.4115, 0.3577], ["Ag", "4e", 0, 0.0016, 0.25], ["Sn", "4e", 0, 0.6234, 0.25]], "relaxed_in": "r²SCAN", "starting_structure": "a calculated one from the Alexandria database"}, "values": {"plasma_frequency_eV": 4.55, "rms_fermi_velocity_1e5_m_per_s": 7.18, "resistivity_times_mean_free_path_1e-16_ohm_m2": 18.5, "lowest_plasma_frequency_eV": 3.8, "highest_plasma_frequency_eV": 5.26, "resistivity_times_mean_free_path_along_best_axis_1e-16_ohm_m2": 14.7, "resistivity_times_mean_free_path_along_worst_axis_1e-16_ohm_m2": 23.7}, "ground_state": {"method": "r²SCAN", "program": "dft", "energy_above_hull_meV_per_atom": 93, "magnetic_order": "none"}, "notes_on_the_results": {"notes": ["The plasma frequency is 5.26 eV at 6° from the normal to the bc plane, 4.47 at 6° from c and 3.80 along b, with a root mean square of 4.55. On their own k-mesh, these sums have 0.34 states per eV and atom at the Fermi level.", "The resistivity times λ is 14.7 × 10⁻¹⁶ Ω m² at 7° from the normal to the bc plane, 19.3 at 7° from c and 23.7 along b, with a harmonic mean of 18.5."]}, "run_times": {"this_property": ["r²SCAN single point with band energies, 11 runs (12 atoms, 200 k-points): from 13 s (bands at 88 k-points) to 55 s (bands at 1,705 k-points) on 16 vCPUs (AMD EPYC), summing to 5.7 min.", "BoltzTraP2, band interpolation and Boltzmann transport, 4 runs (12 atoms, 6 bands): from 7 s (88 irreducible k-points) to 23 s (1,777 irreducible k-points) on 4 vCPUs (AMD EPYC), summing to 49 s.", "BoltzTraP2, band interpolation and Boltzmann transport (12 atoms, 6 bands, 5,113 irreducible k-points): 84 s on 32 vCPUs (AMD EPYC).", "Together these used 2.3 vCPU-hours."]}}